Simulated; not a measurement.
{"formula": "Pb2InNpBr8", "space_group": "P2/m", "property": "electric field gradients and quadrupole couplings", "method": {"name": "r²SCAN+U (U = 1 eV on Np)", "program": "dft", "known_error": "In our tests on 74 crystals, none a known magnet or with a U, 83 quadrupole couplings lay typically 10% from the measured ones, but small ones can be far off, and in four salts with nearly degenerate d orbitals Fe's Mössbauer splittings were mostly 1.6 to 3 times too large."}, "notes": ["The gradients are for atoms at rest. Vzz is the tensor's principal value of largest size. A coupling is the size of eQVzz/h, for the isotope's tabulated quadrupole moment Q (Stone, IAEA, INDC(NDS)-0833, 2021). A site's number counts its element's sites in the structure's order.", "Spin–orbit coupling is left out, which can move the gradients at and beside Pb, In and Np. In our tests it moved some heavy elements' by next to nothing, and Bi's in Bi₂Se₃ by over half.", "We haven't compared a gradient at Pb with measurement, so the known error doesn't cover it.", "The gradients are those of the magnetic state, whose order, uneven filling of the orbitals or slight distortion can give a site a gradient or an asymmetry that the structure's symmetry forbids. Where it makes a site's atoms differ, the largest is given. An NQR line leaves out the hyperfine field of that order, which would split it.", "The remaining notes are on the crystal's structure and ground state.", "The ground state's moments on neptunium are the spins alone, without the orbital moments that spin–orbit coupling brings. The real moments on neptunium, and their order, may be quite different, or they may vanish.", "With spin–orbit coupling a gap in r²SCAN+U is usually too narrow, so it needn't be nearer the real one than the gap without.", "r²SCAN+U can choose the wrong magnetic order, or give one to a crystal that really has none."], "caution": "Some of these results are doubtful; see the notes after them.", "values": {"sites": {"Pb": {"Vzz_1e21_V_per_m2": -8.65, "asymmetry": 0.41}, "In": {"Vzz_1e21_V_per_m2": 1.56, "asymmetry": 0.58, "isotope": "115In", "quadrupole_coupling_size_MHz": 29.1, "highest_NQR_line_MHz": 4.72}, "Np": {"Vzz_1e21_V_per_m2": null}, "Br1": {"Vzz_1e21_V_per_m2": -17.0, "asymmetry": 0.3, "Vzz_axis": "at 85° to its shortest bond (to Pb)", "isotope": "79Br", "quadrupole_coupling_size_MHz": 127, "highest_NQR_line_MHz": 64.3}, "Br2": {"Vzz_1e21_V_per_m2": -14.1, "asymmetry": 0.55, "Vzz_axis": "at 81° to its shortest bond (to Np)", "isotope": "79Br", "quadrupole_coupling_size_MHz": 105, "highest_NQR_line_MHz": 55.3}, "Br3": {"Vzz_1e21_V_per_m2": 13.2, "asymmetry": 0.8, "Vzz_axis": "at 33° to its shortest bond (to Np)", "isotope": "79Br", "quadrupole_coupling_size_MHz": 98.8, "highest_NQR_line_MHz": 54.4}}}, "structure": {"cell": {"a": 6.947, "b": 9.2, "c": 7.166, "beta": 90.71}, "sites": [["Pb", "2i", 0, 0.2454, 0], ["In", "1g", 0.5, 0, 0.5], ["Np", "1h", 0.5, 0.5, 0.5], ["Br", "2m", 0.2353, 0, 0.8656], ["Br", "2n", 0.2575, 0.5, 0.8333], ["Br", "4o", 0.25, 0.2746, 0.3503]], "relaxed_in": "r²SCAN+U (U = 1 eV on Np)", "starting_structure": "a calculated one from the Alexandria database"}, "ground_state": {"method": "r²SCAN+U", "program": "dft", "energy_above_hull_meV_per_atom": 46, "magnetic_order": "ferromagnetic", "kind_of_order_is_decided_in_this_method": false}, "notes_on_the_results": {"notes": ["In 10²¹ V/m², Vzz comes out as −8.95 (asymmetry 0.96) at Np. That isn't given as a value, since the f shell may be partly filled, and this calculation can't be relied on for which of its orbitals are filled.", "By Löwdin's projections, Br1's p orbital along the axis of Vzz holds 1.92 electrons, and the two across it 1.73 each on average; Br2's p orbital along the axis of Vzz holds 1.90 electrons, and the two across it 1.76 each on average; Br3's p orbital along the axis of Vzz holds 1.70 electrons, and the two across it 1.84 each on average. These counts move charge from anions to cations, so they compare only between sites with like neighbours, and to about 0.03 electron. In our tests an imbalance of under 0.2 electron followed the gradient poorly.", "Where the asymmetry is near 1, Vzz's sign and axis say little.", "The remaining notes are on the crystal's structure and ground state.", "The magnetic order is undecided, since the lowest states are too close to rank with confidence.", "The gap depends on the order: in r²SCAN+U and on the same k-points, another state, with opposed spins and no net moment, has a gap that is 0.07 eV wider.", "The electrons with a U may settle in several states, and this is the lowest that a search found in this cell."]}, "run_times": {"this_property": ["r²SCAN+U single point with electric field gradients (12 atoms, 96 k-points, spin-polarised): 55 s on 16 vCPUs (Intel Xeon).", "r²SCAN+U single point (12 atoms, 96 k-points, spin-polarised): 62 s on 16 vCPUs (Intel Xeon).", "Together these used 31 vCPU-minutes."]}}